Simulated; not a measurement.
{"formula": "Na2MgZn2Se4", "space_group": "C2/m", "property": "effective masses", "method": {"name": "r²SCAN without spin–orbit coupling or phonons, as the bare bands' conductivity masses, averaged over each edge's carriers at 300 K", "program": "The DFT code and BoltzTraP2 26.3.1", "known_error": "In our tests against HSE06 with spin–orbit coupling, r²SCAN's mean masses were 8% off for the electrons of 12 semiconductors and 13% off for the holes of nine, which were mostly too light."}, "notes": ["A carrier's mass is the harmonic mean over directions.", "The distance to the next band is the least at one k-point, among the states within 0.1 eV of the edge.", "Coordinates of k are in the reciprocal axes of the conventional cell.", "The remaining notes are on the crystal's structure and ground state.", "The gap in r²SCAN is typically 20 to 30% too narrow, by our tests."], "values": {"electron_mass_mₑ": 0.21, "electron_masses_by_direction_mₑ": {"at 9° from the normal to the ab plane": 0.24, "across that direction": 0.2}, "electron_density_of_states_mass_mₑ": 0.21, "effective_density_of_conduction_states_at_300_K_per_cm3": 2.4e+18, "conduction_bottom_at": "Γ", "distance_to_the_next_conduction_band_eV": 0.62, "hole_mass_mₑ": 0.82, "hole_masses_by_direction_mₑ": {"along c": 0.3, "along b": 4.0, "normal to the bc plane": 27}, "hole_density_of_states_mass_mₑ": 3.3, "effective_density_of_valence_states_at_300_K_per_cm3": 1.5e+20, "valence_top_at": "zone-boundary point k = (0.5, 0.5, 0)", "distance_to_the_next_valence_band_eV": 0.57}, "structure": {"cell": {"a": 15.253, "b": 3.904, "c": 7.556, "beta": 114.66}, "sites": [["Na", "4i", 0.1193, 0, 0.5414], ["Mg", "2a", 0, 0, 0], ["Zn", "4i", 0.3277, 0, 0.0207], ["Se", "4i", 0.2187, 0, 0.2033], ["Se", "4i", 0.4937, 0, 0.2418]], "relaxed_in": "r²SCAN", "starting_structure": "a calculated one from the Alexandria database"}, "ground_state": {"method": "r²SCAN", "program": "dft", "energy_above_hull_meV_per_atom": 46, "magnetic_order": "none"}, "run_times": {"this_property": ["r²SCAN single point with band energies (9 atoms, 48 k-points, bands at 86 k-points): 10 s on 4 vCPUs (AMD EPYC).", "r²SCAN single point with band energies, 4 runs (9 atoms, 48 k-points): from 13 s (bands at 294 k-points) to 19 s (bands at 320 k-points) on 16 vCPUs (Intel Xeon), summing to 66 s.", "BoltzTraP2, band interpolation and Boltzmann transport (9 atoms, 4 bands, 602 irreducible k-points): 6 s on 4 vCPUs (AMD EPYC).", "Together these used 19 vCPU-minutes."]}}